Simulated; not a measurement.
{"film": "amorphous In–Ga–Zn oxide (In:Ga:Zn = 2:1:3)", "defect": "one added H", "method": "Plane-wave PAW DFT in VASP 6.6.1, with the potentials In_d, Ga_d_GW, Zn, O and H, at 450 eV, in a periodic amorphous cell of about 72 metal atoms, made self-consistent at the one k-point (¼, ¼, ¼). Each run begins with a rough one in PBEsol, which in a charged cell gives a BRMIX warning, as it starts from neutral atoms. Every run is a single point at a structure that r²SCAN relaxed in our DFT code, in a cell that a learned potential had quenched. A defect's structure is a minimum from a search about one site. It needn't be the lowest there, nor its charge the stable one. The cell has one defect for about 100 O, and a uniform background cancels any charge. Its O are matched to the perfect film's by the least movement, which also names any vacant site, and a distance from the defect is from the nearest of that site and its H. r²SCAN and LAK are meta-GGAs, and HSE06 is a screened hybrid. A shift is a core electron's binding energy, as XPS sees it, less its element's mean in the perfect cell. An initial-state shift has no hole, and is that of the depth of r²SCAN's 1s level, for the metals too. A shift with the hole comes from the cost in total energy of taking an electron from one atom's O 1s, In 3d, Ga 2p or Zn 2p shell and out of the cell, while the valence electrons relax, without spin, and the atoms and the other core electrons are held. That cost less the 1s level's depth is set against its mean over eight O, or two atoms of that metal, drawn at random from the perfect cell, and the difference is added to the initial-state shift. A defect's cell is aligned with the perfect one on the levels of the half of the atoms that lie furthest from the defect. The atoms described are any hydroxyl's O, the nearest metal to any H on metal and, where electrons are trapped, the nearby metal or pair of metals whose spheres gain most s electrons in r²SCAN. Beside an H, those must also match the metals that hold the electrons in our DFT code. If that leaves no O or no metal, the most changed one is added, which is that within 4 Å whose 1s level the defect moves most, up or down. In, Ga and Zn count as bonded to O within 2.65, 2.35 and 2.5 Å, and to H within 2.45, 2.2 and 2.25, and H to O within 1.3.", "film's_making": "The film is modelled by 7 cubic, periodic and stoichiometric cells of 162 atoms, with no surface and no hydrogen of their own. A learned potential cooled each from a melt, at 10 K/ps from 1,900 to 700 K, at no pressure. 3 more of this film's cells were dropped for beginning to crystallise. r²SCAN relaxed the cells to zero pressure, though a cube keeps a shear stress of about 1 GPa, and aged them: it put a vacancy (neutral, and +2) or a proton at each O, or a hydride beside each metal atom, relaxed, undid that and relaxed again, and kept any form that was over 0.04 eV lower with no O–O or metal–metal bond. A wider search can still find lower ones. A sputtered or ALD film isn't made so, and its structure may differ.", "known_errors": "An initial-state shift can have the wrong sign beside a defect: in our first 450 or so defects, r²SCAN's hole added 0.4 to 1.0 eV at a hydroxyl, and took 0.3 to 1.0 eV from a metal with trapped electrons, 0.2 ± 0.1 from a hydride's metal and 0.1 ± 0.2 from an O beside a vacancy. Beside a charged defect that was alone, with no free carriers, the shifts would be roughly 0.2 eV higher for each positive charge and lower for each negative one, which can be 100% of them, and that isn't added. The few drawn atoms leave the zero of the shifts with a hole unsure by about 0.04 eV, or 8% of a shift of 0.5 eV. In five defects' cells, a cutoff of 600 eV or four k-points moved r²SCAN's shifts by at most 0.01 eV, or 2% of their mean size. Between gases, such shifts were within about 5% of those of PySCF with all electrons, though each metal had only two or three gases. No larger cell was tried, and no second code has repeated a film.", "lab_check": "Against hydroxyls' measured O 1s shifts in eight crystalline hydroxides and oxyhydroxides, r²SCAN's were 14% (0.16 eV) off on average, mostly too small, which passes our bar of 25%. LAK's and HSE06's were 12% off. In amorphous InGaZnO₄, ZnGa₂O₄ and ZnAl₂O₄, seven separations of O 1s from a metal's line, less the same in that metal's own oxide, were 92% (0.23 eV) off in r²SCAN, which misses that bar, though the sources themselves scatter by 0.1 to 0.3 eV. The shifts of metal–metal bonds in GaSe and InSe had the right sign and were 33% too small, but are too few for a test. No shift at a vacancy or a hydride was checked.", "series": "XPS shifts: added H atoms in amorphous In–Ga–Zn oxide (In:Ga:Zn = 2:1:3)", "cell": {"name": "cell 4, site 117", "atoms_with_no_defect": "In24 Ga12 Zn36 O90", "side_Å": 12.63, "film's_density_g/cm³": 6.06}, "charge": "−1", "hydrogen_is": "H on metal", "atoms_within_4_Å_of_the_defect_or_described_below,_by_their_numbers_in_this_cell,_xyz_in_Å": "H 162: 0.00 0.00 0.00; Zn 71: 0.93 1.21 -0.70; Zn 39: -1.40 -0.52 1.12; Zn 65: -1.63 1.18 -1.46; O 117: -2.48 0.94 0.25; O 141: 1.81 -1.95 -0.42; Zn 48: 1.52 -1.80 1.44; O 88: -0.49 2.64 -0.74; O 96: -0.17 -1.70 2.25; O 130: -0.40 1.35 2.53; O 118: -1.50 -0.44 -2.48; O 134: 2.75 1.26 0.00; Zn 49: -1.67 -2.11 -1.55; O 106: 1.26 1.20 -2.69; O 100: -2.27 -2.27 0.32; In 20: -1.45 2.72 1.21; Zn 52: 0.04 0.02 -3.61; In 23: 3.52 -0.71 -0.60; Zn 40: 0.80 -0.20 3.56; O 97: 3.15 -0.65 1.74; O 77: -2.80 -0.43 2.59; Ga 25: 3.06 1.37 1.90; Zn 69: -1.23 -3.38 1.52; O 157: -0.50 -3.69 -1.27; Ga 29: 1.33 -3.47 -1.30", "about_this_form": ["This form came from a search for H on metal, which usually isn't the lowest at this charge: in r²SCAN a hydroxyl beside a metal–metal bond is often lower.", "The film doesn't go back once this defect is undone, so its changes include a lasting rearrangement."], "atoms": [{"line": "O 1s of atom 106", "is": "the most changed O within 4 Å", "neighbours_(and_how_many_O_each_metal_has)": "Zn at 1.93 Å (4 O), Zn at 2.01 Å (3 O), Zn at 2.07 Å (4 O), In at 2.21 Å (6 O)", "from_the_defect_Å": 3.2, "in_the_perfect_film": "Zn at 1.89 Å (4 O), Zn at 1.97 Å (4 O), In at 2.14 Å (6 O)", "moved_from_there_Å": 0.16, "initial-state_shift_in_r²SCAN_eV": -0.08, "of_which_the_change_from_the_perfect_film_eV": 0.67, "shift_with_the_hole_eV": {"r²SCAN": -0.1, "LAK": -0.11, "HSE06": -0.13}}, {"line": "Zn 2p of atom 71", "is": "the nearest metal to an H on metal", "neighbours": "O at 1.95, 2.01 and 2.02 Å; H at 1.68 Å; nearest metal Zn at 2.67 Å", "from_the_defect_Å": 1.68, "in_the_perfect_film": "O at 1.88, 1.96, 1.97 and 2.03 Å; nearest metal Zn at 2.61 Å", "moved_from_there_Å": 1.61, "initial-state_shift_in_r²SCAN_eV": 0.47, "of_which_the_change_from_the_perfect_film_eV": 0.3, "shift_with_the_hole_eV": {"r²SCAN": 0.06, "LAK": 0.03, "HSE06": 0.08}}], "other_atoms_within_4_Å": {"columns": "the atom (and its neighbours), its distance from the defect in Å, its initial-state shift in r²SCAN, and the change in that from the perfect film, in eV", "rows": ["Zn 39 (4 O and 1 H, was 4 O) 1.86 -0.02 -0.22", "Zn 65 (4 O) 2.49 -0.27 -0.15", "O 117 (In2Zn2) 2.66 -0.27 -0.37", "O 141 (InGaZn) 2.69 -0.12 -0.17", "Zn 48 (4 O) 2.77 0.20 -0.06", "O 88 (InZn3) 2.79 0.02 -0.48", "O 96 (InZn4) 2.83 0.55 -0.22", "O 130 (In3Zn) 2.90 -0.33 -0.17", "O 118 (Zn4) 2.94 -0.05 -0.09", "O 134 (InGaZn2) 3.02 0.09 -0.04", "Zn 49 (4 O) 3.11 -0.04 0.04", "O 100 (Zn4) 3.22 -0.07 -0.12", "In 20 (6 O) 3.31 -0.21 -0.09", "Zn 52 (4 O) 3.61 -0.12 0.18", "In 23 (6 O, was 5 O) 3.64 -0.21 -0.11", "Zn 40 (5 O) 3.65 0.27 -0.14", "O 97 (In2GaZn) 3.66 -0.08 -0.13", "O 77 (In3Zn) 3.84 -0.35 -0.16", "Ga 25 (5 O, was 4 O) 3.85 -0.20 -0.23", "Zn 69 (4 O) 3.91 0.47 -0.08", "O 157 (Ga2Zn) 3.93 0.34 0.01", "Ga 29 (4 O) 3.94 -0.25 -0.05"]}, "initial-state_shifts_in_r²SCAN_of_the_cell's_90_O": {"mean_change_from_the_perfect_film_of_the_12_within_4_Å_eV": -0.11, "greatest_eV": {"here": 0.73, "at_the_same_sites_in_the_perfect_film": 0.77}, "number_over_+0.8_eV": {"here": 0, "at_the_same_sites_in_the_perfect_film": 0}}, "rough_addition_to_the_shifts_beside_the_defect_if_it_were_alone,_with_no_background_or_free_carriers,_as_a_point_charge_in_the_film's_calculated_static_permittivity_eV": -0.18, "mean_seconds_for_one_hole_on_16_vCPUs,_with_the_last_two_starting_from_r²SCAN's_orbitals": {"the start in PBEsol": 230, "r²SCAN": 366, "LAK": 522, "HSE06": 3066}, "run_times": ["r²SCAN ground state, with core levels and field gradients, in VASP, 2 runs (162 to 163 atoms): 424 to 672 s each on 16 vCPUs (Intel Xeon).", "single points with a core hole in r²SCAN, then LAK, then HSE06, in VASP, 2 runs (163 atoms): 3,314 to 5,057 s each on 16 vCPUs (AMD EPYC, Intel Xeon).", "LAK ground state, with core levels and field gradients, in VASP (163 atoms): 684 s on 16 vCPUs (AMD EPYC).", "HSE06 ground state, with core levels and field gradients, in VASP (163 atoms): 3,489 s on 16 vCPUs (AMD EPYC)."]}